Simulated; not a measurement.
{"formula": "Hg3Te2Cl2", "space_group": "I2_13", "property": "lattice thermal conductivity", "of": {"temperature_K": 600}, "method": {"name": "the phonons' Boltzmann equation with three-phonon, four-phonon and isotope scattering, and wave-like tunnelling between branches, on forces from r²SCAN+rVV10", "program": "The DFT code, phono3py 4.13 and FourPhonon 1.3, with our own scripts for the force constants", "known_error": "In our tests near 300 K, some in PBEsol, crystals that were too anharmonic for this method or had imaginary modes came out at 0.3 to 4 times the measured value."}, "notes": ["Wavevectors q are in the reciprocal axes of the conventional cell.", "The values leave out spin–orbit coupling.", "The remaining notes are on the crystal's structure and ground state.", "The gap in r²SCAN+rVV10 is typically 20 to 30% too narrow, by our tests."], "caution": "Some of these results are doubtful; see the notes after them.", "values": {"conductivity_W_per_m_K": null}, "structure": {"cell": {"a": 9.312}, "sites": [["Hg", "12b", 0.3129, 0, 0.25], ["Te", "8a", 0.2861, 0.2861, 0.2861], ["Cl", "8a", 0.0272, 0.0272, 0.0272]], "relaxed_in": "r²SCAN+rVV10", "starting_structure": "a measured one from the Crystallography Open Database"}, "ground_state": {"method": "r²SCAN+rVV10", "program": "dft", "energy_above_hull_meV_per_atom": 0, "magnetic_order": "none"}, "notes_on_the_results": {"notes": ["The conductivity isn't settled, since in displacements as large as thermal motion's at 600 K the cubic forces are 31.1% of the harmonic ones, and we trust force constants of the lattice at rest only up to 30%. The fitted force constants give no imaginary phonon.", "Its phonons' widths are on average 72.9% of their frequencies, counting none as over 100%, where we trust this perturbation theory only up to 8%. Without four-phonon scattering, whose calculated rates are unsure once they are so high, the mean width would be 27.1%. The solution itself came to 0.22 W/(m K), as a mean over directions. That and the figures below may be far off, and count as no values. In our tests, crystals that were too anharmonic mostly came out at 0.4 to 0.9 times their measured conductivities, but CuI at 4 times. The force constants were fitted to the forces in 86 randomly displaced supercells, with Born charges found by perturbation theory with r²SCAN.", "The heat capacity is 1.43 MJ/(m³ K). In displacements as large as classical thermal motion's, the cubic forces are 31% of the harmonic ones. The strongest bonds set that figure, which says little of a loosely held atom. Over all the modes, most of which carry little heat, the phonons' widths are on average 72.9% of their frequencies, and would be 27.1% without four-phonon scattering. Four-phonon collisions make 65% of the scattering of those that carry the heat.", "Half of the heat is carried by phonons below 17 cm⁻¹, and nine tenths below 107, in a spectrum that reaches 189 and whose widest gap runs from 146 to 173. Half is carried by free paths of over 0.25 nm, in modes that hold 0.56% of the heat capacity. Half is carried by phonons that are faster than 0.97 km/s, and half by those that live longer than 0.30 ps. These medians follow whichever modes still carry the heat, so more scattering can raise them.", "By frequency, in steps of 20 cm⁻¹ from zero, the shares of the heat are 54, 18, 8, 3, 5, 5 and 5%, with 2% above 140. By branch, counted from the lowest at each wavevector, the first 6 carry 39, 9, 3, 2, 3 and 7%, and the other 36 together 38%.", "These are the 8 modes with the largest shares of the heat on this mesh of 729 wavevectors, each with its number of equivalent wavevectors, its frequency, speed and lifetime, and their joint share: branch 1 at q = (1/9, 1/9, 0), ×12, 6 cm⁻¹, 1.0 km/s, 16 ps, 35.9%; branch 2 at q = (1/9, 1/9, 0), ×12, 6 cm⁻¹, 1.0 km/s, 1.7 ps, 3.9%; branch 6 at q = (2/9, 1/9, 1/9), ×24, 20 cm⁻¹, 1.8 km/s, 0.30 ps, 2.9%; branch 2 at q = (2/9, 0, 0), ×6, 8 cm⁻¹, 0.98 km/s, 1.9 ps, 1.6%; branch 6 at q = (2/9, 0, 0), ×6, 17 cm⁻¹, 1.9 km/s, 0.38 ps, 1.3%; branch 2 at q = (2/9, 1/9, 1/9), ×24, 10 cm⁻¹, 0.90 km/s, 0.41 ps, 1.0%; branch 6 at q = (1/3, 0, 1/9), ×12, 25 cm⁻¹, 1.5 km/s, 0.29 ps, 0.9%; branch 1 at q = (2/9, 1/9, 1/9), ×24, 9 cm⁻¹, 0.60 km/s, 0.57 ps, 0.6%. The modes nearest Γ also stand for the longer waves that the mesh misses, so their shares, and those of the lowest frequencies, depend on the mesh. The four-phonon rates are sampled at random, so the lifetime and share of a mode that is scattered mostly that way can be far off.", "It would be 20% higher without four-phonon scattering, the same with one isotope of each element, and the same by relaxation times, which treat every collision as resisting the flow. Tunnelling between modes gives 94% of it, or 0.21 W/(m K), which is left out of the shares of the heat above. In grains of 100 nm, whose walls scatter every phonon, it is 0.22 W/(m K), or 100% as much. That includes 0.21 W/(m K) of tunnelling, which was calculated again with the walls' scattering added to the modes' widths. Of the heat in those grains, tunnelling aside, half is carried below 20 cm⁻¹ and nine tenths below 111, and the lowest three branches carry 46%. Tunnelling isn't calculated again for the mean values without four-phonon scattering and with one isotope of each element, but is held at 0.21 W/(m K).", "By the fitted force constants, the lowest optical mode at Γ is 13 cm⁻¹, with 98% of its kinetic energy on Hg; and the lowest mode of the waves that double the cell, at N, is 11 cm⁻¹, moving the atoms mostly across the wavevector, with 96% of its kinetic energy on Hg. Under 40 cm⁻¹ the fit can be off by tens of cm⁻¹, and can hide a weak instability. A mode can be low because its atoms are heavy, so these shares needn't show which atom is held most loosely.", "At 600 K its phonons are strongly damped. Heat then also shifts their frequencies, which is left out, and can change the value by a third or more.", "A separate calculation of its harmonic spectrum, by frozen waves, found no imaginary mode at its own wavevectors.", "The remaining notes are on the crystal's structure and ground state.", "An estimate puts this formula's other structure higher. It rests on a stored DFT result in the DFT code's r²SCAN, shifted by a fit to the scale of the DFT code's r²SCAN+rVV10. Only the shift depends on a structure that a learned potential relaxed."]}, "run_times": {"this_property": ["Drawing of randomly displaced supercells: 1 s on 4 vCPUs (AMD EPYC).", "r²SCAN+rVV10 single point, 78 runs: from 8 s (42 atoms, 4 k-points) to 45 s (70 atoms, 2×2×2 k-mesh) on 16 vCPUs (AMD EPYC), summing to 20 min.", "r²SCAN+rVV10 single point, 12 runs: from 17 s (42 atoms, 2 k-points) to 38 s (70 atoms, 1 k-point) on 4 vCPUs (AMD EPYC), summing to 5.5 min.", "r²SCAN DFPT permittivity and Born charges with their ground state (14 atoms, 32 k-points, 108-point k-mesh for the density and further k-points of its own for the field's response): 58 s on 16 vCPUs (AMD EPYC).", "phono3py and FourPhonon, phonon Boltzmann transport with three-phonon scattering and randomly sampled four-phonon processes, after a fit of force constants to given forces (14 atoms, 729 three-phonon q-points): 4.2 min on 16 vCPUs (AMD EPYC).", "Together these used 7.1 vCPU-hours."]}}